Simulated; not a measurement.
{"guest": "C", "face": "Ni(111)", "about": "C on the face and between the atoms under it. That bears on whether it gathers at the face of a growing film of Ni, or is buried in it.", "coverage": "1 C atom in the cell, or 2.1 on each nm²", "method": "Plane-wave PAW DFT in VASP 6.6.1, with its usual datasets at 450 eV. rev-vdW-DF2 made the structures, from the proposals of the learned potential PET-MAD. RPBE, BEEF-vdW and r²SCAN+rVV10 are single points on those, with all lengths scaled to each one's own lattice. The face is an ideal one, in a small cell with no other defect, and energies are electronic unless they say otherwise. The slab is Ni54, 10.1 Å thick with its lowest 18 atoms held, in a cell of 0.48 nm² by 23.6 Å. Its k-mesh is 3×3 for structures and 5×5 for energies, which are extrapolated from a Gaussian smearing of 0.2 eV, and have a dipole correction. The slab is a ferromagnet in every run, and rev-vdW-DF2's nonlocal term has its form for spin. Against rev-vdW-DF2's, lengths are +1.8% in RPBE, +1.2% in BEEF-vdW, -0.6% in r²SCAN+rVV10. A depth is measured from the surface that a ball of radius 4 Å traces as it rolls over the film's nuclei. An atom is on the face where that is negative, shallow down to 2.15 Å, and deep from there to 4.3 Å.", "search": "PET-MAD relaxed 60 starts of the atom, on the face and under it, and found 7 minima that leave the other atoms on their sites. DFT relaxed the lowest few of each zone. A zone's state is the lowest that ended there. Any structure in which whole planes of the film had slid was set aside, even if lower, since these values are for the unfaulted film. PET-MAD then tried 10 bands between near minima, and 48 pushes of the atom. A top is the highest saddle that DFT converged on the lowest route that was found between two states, and was followed down on both sides. A route may begin at any site on the face whose depth is less than −0.8 Å, since moves along the face are taken to be easier. A lower state or route may exist, and a hop this near the face needn't have the bulk's barrier.", "known_errors": ["Our check against measurements, mostly quoted ones, had only lone atoms in pure metals, with no halogen and only two on a lattice site. It added the interstitials' zero-point energies. For the deepest H's energy against the enthalpy of solution in the bulk, in 14 cases (H), rev-vdW-DF2 was off by a mean 0.11 eV (24% of their mean size), and by 21% in the changes between them, which met our mark. The first figure is 42% in RPBE, 52% in BEEF-vdW and 23% in r²SCAN+rVV10. For the face's state against the deepest, beside the enthalpy of segregation, in 15 cases (C, S, Si and H), rev-vdW-DF2 was off by a mean 0.29 eV (23% of their mean size), and by 56% in the changes between them, which missed our mark. The first figure is 25% in RPBE, 25% in BEEF-vdW and 30% in r²SCAN+rVV10. Those on a lattice site were off by 0.70 eV (50%) and 0.75 eV (79%), against measurements that we had marked beforehand as weak.", "For the barriers against measured ones, most of which are of diffusion in the bulk and were set beside the inner hop's, in 15 cases (C, H, N and O), rev-vdW-DF2 was off by a mean 0.24 eV (18% of their mean size), and by 34% in the changes between them, which missed our mark. The first figure is 17% in RPBE, 19% in BEEF-vdW and 19% in r²SCAN+rVV10.", "In random samples, the differences between a case's states and tops moved by a mean 0.01 eV (1% of their mean size) and at most 0.10 eV, in 174 cases, with two more k-points each way in rev-vdW-DF2. Lone atoms' formation energies then moved by a mean 0.01 eV (1% of their mean size) and at most 0.14 eV, in 171 cases. The Bader charges' grid wasn't tested.", "Our DFT code, a second code with its own datasets, differed on the energies between states and tops by a mean 0.02 eV (1% of their mean size) and at most 0.14 eV, in 122 cases, and in r²SCAN+rVV10 by a mean 0.02 eV (1% of their mean size) and at most 0.15 eV, in 122 cases. It didn't repeat the formation energies.", "On lattice sites, a larger slab moved those differences in rev-vdW-DF2 by a mean 0.11 eV (13% of their mean size) and at most 0.53 eV, in 18 cases, and the formation energies by a mean 0.09 eV (5% of their mean size) and at most 0.59 eV, in 20 cases.", "Between the atoms, a larger slab moved those differences in rev-vdW-DF2 by a mean 0.08 eV (4% of their mean size) and at most 0.37 eV, in 9 cases, and the formation energies by a mean 0.05 eV (4% of their mean size) and at most 0.20 eV, in 9 cases.", "With three times the starts, on the same potential, 1 of 119 states and 1 of 15 tops were new or over 0.05 eV lower."], "states": {"on the face": {"formation_energy_eV": {"from": "CH4 less 2 H2, in the gas", "rev-vdW-DF2": 2.01, "RPBE": 2.36, "BEEF-vdW": 2.22, "r²SCAN+rVV10": 2.36, "range": "0.35 eV, 16% of their mean size", "signs": "agree"}, "in_rev-vdW-DF2": {"depth_Å": -1.21, "height_over_the_clean_face's_outermost_atoms_Å": 1.02, "nearest_neighbours_Å": {"Ni": [1.76, 1.76, 1.76]}, "bader_charge_e": -0.46, "largest_move_of_a_film_atom_Å": 0.09, "strain_energy_of_the_film_without_its_guests_on_the_structures_mesh_eV": 0.11, "change_of_the_cell's_moment_μB": -1.9, "wavenumbers_cm-1": "533 537 570", "it_and_its_neighbours_Å": "C 0.00 0.00 1.02; Ni 0.00 1.48 0.06; Ni 1.29 -0.74 0.06; Ni -1.29 -0.74 0.06"}}, "shallow": {"formation_energy_eV": {"from": "CH4 less 2 H2, in the gas", "rev-vdW-DF2": 1.45, "RPBE": 1.88, "BEEF-vdW": 1.73, "r²SCAN+rVV10": 1.98, "range": "0.53 eV, 30% of their mean size", "signs": "agree"}, "energy_over_that_on_the_face_eV": {"rev-vdW-DF2": -0.56, "RPBE": -0.47, "BEEF-vdW": -0.49, "r²SCAN+rVV10": -0.37, "range": "0.19 eV, 40% of their mean size", "signs": "agree"}, "in_rev-vdW-DF2": {"depth_Å": 0.74, "height_over_the_clean_face's_outermost_atoms_Å": -0.83, "nearest_neighbours_Å": {"Ni": [1.83, 1.83, 1.83, 1.88, 1.88, 1.88]}, "bader_charge_e": -0.68, "largest_move_of_a_film_atom_Å": 0.21, "strain_energy_of_the_film_without_its_guests_on_the_structures_mesh_eV": 0.49, "change_of_the_cell's_moment_μB": -2.8, "wavenumbers_cm-1": "607 609 639", "it_and_its_neighbours_Å": "C 0.00 0.00 -0.83; Ni 0.00 -1.51 0.19; Ni -1.31 0.76 0.19; Ni 1.31 0.76 0.19; Ni -1.27 -0.73 -2.00; Ni 0.00 1.47 -2.00; Ni 1.27 -0.73 -2.00"}}, "deep": {"formation_energy_eV": {"from": "CH4 less 2 H2, in the gas", "rev-vdW-DF2": 1.77, "RPBE": 2.16, "BEEF-vdW": 2.02, "r²SCAN+rVV10": 2.24, "range": "0.47 eV, 23% of their mean size", "signs": "agree"}, "energy_over_that_on_the_face_eV": {"rev-vdW-DF2": -0.24, "RPBE": -0.19, "BEEF-vdW": -0.21, "r²SCAN+rVV10": -0.12, "range": "0.12 eV, 63% of their mean size", "signs": "agree"}, "in_rev-vdW-DF2": {"depth_Å": 2.97, "height_over_the_clean_face's_outermost_atoms_Å": -2.96, "nearest_neighbours_Å": {"Ni": [1.84, 1.84, 1.84, 1.84, 1.84, 1.84]}, "bader_charge_e": -0.69, "largest_move_of_a_film_atom_Å": 0.14, "strain_energy_of_the_film_without_its_guests_on_the_structures_mesh_eV": 0.41, "change_of_the_cell's_moment_μB": -2.8, "wavenumbers_cm-1": "637 639 657", "it_and_its_neighbours_Å": "C 0.00 0.00 -2.96; Ni 1.29 -0.75 -4.04; Ni 0.00 1.49 -4.04; Ni -1.29 -0.75 -4.04; Ni 0.00 -1.49 -1.88; Ni -1.29 0.74 -1.88; Ni 1.29 0.74 -1.88"}}}, "barriers": {"rates": "By transition-state theory for one atom, at kT/h over the highest in free energy of the top and the two states, with no tunnelling or count of equivalent paths. Only that atom vibrates, harmonically and as in rev-vdW-DF2, with modes under 50 cm⁻¹ raised to that. At a top it has the two modes across its own motion.", "°C": [200, 300, 400], "from the face to the shallow state": {"route": "PET-MAD's route has 1 saddle. DFT tried the tops of 2 routes.", "inward": {"barrier_eV": {"rev-vdW-DF2": 0.73, "RPBE": 0.67, "BEEF-vdW": 0.71, "r²SCAN+rVV10": 0.88, "range": "0.21 eV, 28% of their mean size"}, "rev-vdW-DF2_zero_point_change_to_the_top_eV": 0.0, "rev-vdW-DF2_prefactor_at_300_°C_per_s": "6.7e+12", "log10_rate_constant_per_s": {"rev-vdW-DF2": [5.0, 6.4, 7.4], "RPBE": [5.8, 7.0, 7.9], "BEEF-vdW": [5.3, 6.7, 7.6], "r²SCAN+rVV10": [3.4, 5.1, 6.3], "range": [2.4, 1.9, 1.6]}}, "outward": {"barrier_eV": {"rev-vdW-DF2": 1.3, "RPBE": 1.14, "BEEF-vdW": 1.2, "r²SCAN+rVV10": 1.25, "range": "0.16 eV, 13% of their mean size"}, "rev-vdW-DF2_zero_point_change_to_the_top_eV": -0.02, "rev-vdW-DF2_prefactor_at_300_°C_per_s": "7.9e+12", "log10_rate_constant_per_s": {"rev-vdW-DF2": [-0.8, 1.6, 3.3], "RPBE": [0.9, 3.0, 4.5], "BEEF-vdW": [0.3, 2.5, 4.1], "r²SCAN+rVV10": [-0.3, 2.0, 3.7], "range": [1.7, 1.4, 1.2]}}, "top_in_rev-vdW-DF2": {"depth_Å": -0.27, "height_over_the_clean_face's_outermost_atoms_Å": 0.06, "nearest_neighbours_Å": {"Ni": [1.7, 1.71, 1.71, 1.91]}, "bader_charge_e": -0.55, "largest_move_of_a_film_atom_Å": 0.4, "strain_energy_of_the_film_without_its_guests_on_the_structures_mesh_eV": 1.04, "change_of_the_cell's_moment_μB": -2.6, "wavenumbers_cm-1": "772 809", "it_and_its_neighbours_Å": "C 0.00 0.00 0.06; Ni 0.00 1.69 0.24; Ni -1.45 -0.89 0.12; Ni 1.46 -0.89 0.11; Ni 0.01 -0.05 -1.85"}, "minima_on_its_two_sides_in_rev-vdW-DF2": {"outer": {"is": "on the face", "depth_Å": -1.21, "eV_against_the_top_on_the_structures_mesh": -0.7}, "inner": {"is": "shallow", "depth_Å": 0.79, "eV_against_the_top_on_the_structures_mesh": -0.57}}}, "from the shallow state to the deep state": {"route": "PET-MAD's route has 1 saddle.", "inward": {"barrier_eV": {"rev-vdW-DF2": 2.25, "RPBE": 2.08, "BEEF-vdW": 2.1, "r²SCAN+rVV10": 2.26, "range": "0.18 eV, 8% of their mean size"}, "rev-vdW-DF2_zero_point_change_to_the_top_eV": -0.01, "rev-vdW-DF2_prefactor_at_300_°C_per_s": "7.6e+12", "log10_rate_constant_per_s": {"rev-vdW-DF2": [-10.9, -6.8, -3.8], "RPBE": [-9.1, -5.3, -2.6], "BEEF-vdW": [-9.4, -5.5, -2.7], "r²SCAN+rVV10": [-11.1, -6.9, -3.9], "range": [2.0, 1.6, 1.3]}}, "outward": {"barrier_eV": {"rev-vdW-DF2": 1.92, "RPBE": 1.8, "BEEF-vdW": 1.81, "r²SCAN+rVV10": 2.01, "range": "0.21 eV, 11% of their mean size"}, "rev-vdW-DF2_zero_point_change_to_the_top_eV": -0.02, "rev-vdW-DF2_prefactor_at_300_°C_per_s": "8.1e+12", "log10_rate_constant_per_s": {"rev-vdW-DF2": [-7.4, -3.9, -1.3], "RPBE": [-6.1, -2.7, -0.4], "BEEF-vdW": [-6.3, -2.9, -0.5], "r²SCAN+rVV10": [-8.3, -4.6, -2.0], "range": [2.2, 1.9, 1.6]}}, "top_in_rev-vdW-DF2": {"depth_Å": 1.79, "height_over_the_clean_face's_outermost_atoms_Å": -1.91, "nearest_neighbours_Å": {"Ni": [1.7, 1.7, 1.7, 1.85]}, "bader_charge_e": -0.49, "largest_move_of_a_film_atom_Å": 0.27, "strain_energy_of_the_film_without_its_guests_on_the_structures_mesh_eV": 1.21, "change_of_the_cell's_moment_μB": -3.1, "wavenumbers_cm-1": "822 828", "it_and_its_neighbours_Å": "C 0.00 0.00 -1.91; Ni -1.47 0.85 -2.01; Ni 1.47 0.85 -2.01; Ni 0.00 -1.70 -2.01; Ni 0.00 0.00 -0.06"}, "minima_on_its_two_sides_in_rev-vdW-DF2": {"outer": {"is": "shallow", "depth_Å": 1.39, "eV_against_the_top_on_the_structures_mesh": -1.22}, "inner": {"is": "deep", "depth_Å": 2.98, "eV_against_the_top_on_the_structures_mesh": -1.93}}}}, "run_times": ["rev-vdW-DF2 single points on a crystal at several volumes in VASP (1 atoms): 356 s on 16 vCPUs (AMD EPYC).", "RPBE single points on a crystal at several volumes in VASP (1 atoms): 41 s on 16 vCPUs (AMD EPYC).", "BEEF-vdW single points on a crystal at several volumes in VASP (1 atoms): 380 s on 16 vCPUs (AMD EPYC).", "r²SCAN+rVV10 single points on a crystal at several volumes in VASP (1 atoms): 106 s on 16 vCPUs (AMD EPYC).", "a search with the learned potential PET-MAD, 6 runs (54 to 55 atoms): 3 to 870 s each on 16 vCPUs (AMD EPYC).", "rev-vdW-DF2 relaxation of a slab in VASP, with the learned potential PET-MAD choosing the steps, 8 runs (54 to 55 atoms): 1,472 to 2,277 s each on 16 vCPUs (AMD EPYC, Intel Xeon).", "rev-vdW-DF2 single point on a slab in VASP, with Bader's charges by critic2, 7 runs (54 to 55 atoms): 1,662 to 4,289 s each on 16 vCPUs (AMD EPYC, Intel Xeon).", "RPBE, BEEF-vdW and r²SCAN+rVV10 single points on a slab in VASP, 6 runs (54 to 55 atoms): 8,763 to 14,018 s each on 16 vCPUs (AMD EPYC, Intel Xeon).", "rev-vdW-DF2 test for spin, force constants of a guest, and single point without it in VASP, 5 runs (55 atoms): 2,360 to 5,041 s each on 16 vCPUs (AMD EPYC, Intel Xeon).", "rev-vdW-DF2 search for a saddle in VASP, with the learned potential PET-MAD choosing the steps, 3 runs (55 atoms): 2,252 to 4,531 s each on 16 vCPUs (AMD EPYC).", "rev-vdW-DF2 relaxations from a saddle's two sides in VASP, with the learned potential PET-MAD choosing the steps, 2 runs (55 atoms): 5,916 to 8,191 s each on 16 vCPUs (AMD EPYC).", "rev-vdW-DF2 band between two minima in VASP, with the learned potential PET-MAD choosing the steps, 2 runs (55 atoms): 18,536 to 21,914 s each on 32 vCPUs (AMD EPYC, Intel Xeon).", "rev-vdW-DF2 relaxation of a molecule, and its single points in four functionals, in VASP, 2 runs (2 to 5 atoms): 132 to 153 s each on 16 vCPUs (AMD EPYC)."]}